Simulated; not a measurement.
{"formula": "ScHfIn2", "space_group": "P4/mmm", "property": "magnetic ground state among collinear orders", "method": {"name": "r²SCAN", "program": "dft", "known_error": "On metals with no moment on V to Ni or in an f shell in our tests, it told rightly whether a magnet has a net moment or is an antiferromagnet in 4 of 7, gave moments to 7 of 18 that have no magnetic order, and made weak magnets' moments several times too large. Its competing phases and elements may have used any of our builds. Put on one zero, their energies agreed within 0.13 meV per atom in nine of ten, but about one magnetic run in fifty ended in another state."}, "notes": ["The moments are spins alone, and a site's is that within a sphere whose radius is about 0.4 of its atom's shortest bond.", "The values with spin–orbit coupling rest on a further run, with no atom moved and the spins started along c. All the others leave it out.", "r²SCAN can give a metal moments that are too large, or that the real one lacks, and can choose the wrong order."], "caution": "Some of these results are doubtful; see the notes after them.", "values": {"magnetic_order": "antiferromagnetic", "kind_of_order_is_decided_in_this_method": false, "net_moment_μB_per_formula_unit": 0.0, "site_moments_μB": {"Sc": [0.45, -0.45]}, "with_spin_orbit": {"sizes_of_spin_moments_μB": {"Sc": 0.44}}, "without_it_on_the_same_k_points": {"sizes_of_spin_moments_μB": {"Sc": 0.44}}, "list_of_orders": [{"order": "the ground state's order (spins opposed in none of the Sc–Sc pairs at 3.14 Å and all at 8.82 Å)", "energy_meV_per_magnetic_atom": -1.3}, {"order": "parallel spins", "energy_meV_per_magnetic_atom": 0}, {"order": "spins opposed in none of the Sc–Sc pairs at 3.14 Å and half at 8.82 Å", "energy_meV_per_magnetic_atom": 0.4}, {"order": "spins opposed in 1/4 of the Sc–Sc pairs at 3.14 Å and all at 8.82 Å", "energy_meV_per_magnetic_atom": 25}]}, "structure": {"cell": {"a": 3.136, "c": 8.844}, "sites": [["Sc", "1a", 0, 0, 0], ["Hf", "1b", 0, 0, 0.5], ["In", "2h", 0.5, 0.5, 0.2515]], "relaxed_in": "r²SCAN", "starting_structure": "a calculated one from the Alexandria database"}, "ground_state": {"method": "r²SCAN", "program": "dft", "energy_above_hull_meV_per_atom": 1}, "notes_on_the_results": {"notes": ["By their coarse meshes of k-points, the list's energies can be several meV off.", "The magnetic order is undecided, since the lowest states are too close to rank with confidence. One of them has a net moment of 0.6 μB per formula unit, and the values are for another. Spins are parallel out to 7.01 Å, and opposed in all of the Sc–Sc pairs at 8.84 Å and in none at 8.87 Å. The spins form alternating (001) layers, 8.8 Å apart.", "This is the lowest state found from ten collinear starts. The list's distances and energies, per Sc, are from rougher runs with fewer k-points, on the structure relaxed from parallel spins. With the two compared states relaxed and with the full k-points, this state lies 0.8 meV per Sc below parallel spins. The list leaves out further states, from +30 up."]}}